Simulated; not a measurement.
{"formula": "NaHoCl4", "space_group": "P2/c", "property": "refractive index and optical absorption", "method": {"name": "r²SCAN+rVV10 by independent particles, moved to HSE06's gap, without excitons, local fields, phonons or spin–orbit coupling", "program": "our DFT code", "known_error": "We have no test with 4f electrons held in the core, and in our tests on 54 other crystals with direct gaps over 1.2 eV, it missed the refractive index measured below the gap by 3% on average."}, "notes": ["The 4f electrons of Ho are held in the core, so every transition from or to them is missing, and the real crystal can absorb light below these onsets.", "The onsets rest on HSE06's gap, which is too narrow in such halides, and leave out excitons, which lower a real edge and so take back part of that error. In our tests on five, that gap lay from 1.5 eV under the measured edge of absorption to 0.3 above it.", "Coordinates of k are in the reciprocal axes of the conventional cell.", "The remaining notes are on the crystal's structure and ground state.", "Ho is calculated as trivalent, with its 4f electrons held in the core, so their moment and levels are left out. Its PAW file is pslibrary's, regenerated with an added f projector that was set by agreement with VASP.", "The gap in r²SCAN+rVV10 is usually too narrow, but the 4f levels that are left out, above all Pr's and Tb's, can really lie inside a wide gap, and make the real one narrower still."], "caution": "The crystal's structure or ground state is in some doubt; see the notes after the results.", "structure": {"cell": {"a": 6.247, "b": 7.566, "c": 6.693, "beta": 91.27}, "sites": [["Na", "2e", 0, 0.1452, 0.25], ["Ho", "2f", 0.5, 0.6583, 0.25], ["Cl", "4g", 0.247, 0.1194, 0.5886], ["Cl", "4g", 0.2687, 0.3961, 0.0706]], "relaxed_in": "r²SCAN+rVV10", "starting_structure": "a guess, made by putting other elements into another crystal's structure, and relaxing or resizing it with learned potentials"}, "values": {"refractive_index_at_long_wavelengths": 1.7, "electronic_permittivity": 2.9, "refractive_index_at_589_nm": 1.73, "refractive_index_at_589_nm_by_polarisation": {"at 38° from a": 1.71, "along b": 1.73, "at 39° from c": 1.74}, "birefringence_at_long_wavelengths": 0.028, "birefringence_at_589_nm": 0.03, "abbe_number": 42, "onset_of_direct_absorption_at_1_per_μm_eV": 6.35, "onset_above_band_gap_eV": 0.16, "onset_of_direct_absorption_at_10_per_μm_eV": 6.62, "direct_absorption_at_589_nm_per_μm": 0, "efficiency_of_an_ideal_solar_cell_0.5_μm_thick_by_direct_absorption_percent": 0.0}, "ground_state": {"method": "r²SCAN+rVV10", "program": "our DFT code", "energy_above_hull_meV_per_atom": 9, "magnetic_order_without_4f_moments": "none"}, "notes_on_the_results": {"notes": ["Every transition is moved up by 0.89 eV, which makes the least direct gap 6.29 eV, as in HSE06. The band gap in HSE06 is 6.19 eV, and without phonons nothing is absorbed between the two.", "The transition across r²SCAN+rVV10's least direct gap, at a point near k = (0.07, 0.04, 0.4), is weak: its Kane energy 2|p|²/m is 0.15 eV, as a mean over polarisations. The first transition at that point whose mean Kane energy is 1 eV or more lies 0.82 eV higher.", "Some polarisation reaches 1 per μm at 6.30 eV, and at 6.54 eV all of them do, a spread of 0.24 eV. The first polarisation lies at 19° from a and the last at 20° from c, 88° apart.", "Up to 13 eV, the mean ε₂, smoothed by 0.1 eV, has peaks of 4.5 at 7.4 eV and 4.5 at 9.9 eV.", "The remaining notes are on the crystal's structure and ground state.", "The crystal lies 9 meV per atom above another structure of this formula, one from the Materials Project in space group P-1."]}, "run_times": {"this_property": ["Our DFT code, HSE06 single point with band energies (12 atoms, 3×3×3 k-mesh, bands at 9 k-points): 2.5 min on 16 vCPUs (Intel Xeon).", "Our DFT code, r²SCAN+rVV10 single point with independent-particle optics (12 atoms, 54 k-points, 116 bands, k·p interpolation between the k-points): 2.1 min on 4 vCPUs (Intel Xeon).", "Our DFT code, r²SCAN+rVV10 single point with independent-particle optics (12 atoms, 54 k-points, 1 k-point for the optics, 43 empty bands): 66 s on 4 vCPUs (Intel Xeon).", "Together these used 52 vCPU-minutes."]}}